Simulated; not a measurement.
{"formula": "TlLuTe2", "space_group": "R-3m", "property": "self-trapping of a carrier as a small polaron", "of": {"carrier": "electron"}, "method": {"name": "r²SCAN+rVV10 supercell at one k-point, searched from several distortions in PBEsol, with the carrier's self-interaction avoided by taking its energy from an orbital of the distorted, neutral cell and its forces from a run with a twentieth of it", "program": "VASP 6.6.1, with our DFT code for the permittivities", "known_error": "In 34 cases in oxides and halides, of which only three were free holes, it agreed with measurement on whether a carrier traps itself."}, "notes": ["A starting distortion around a single atom was calculated for Lu, and for no other element.", "The values leave out spin–orbit coupling.", "The remaining notes are on the crystal's structure and ground state.", "Without spin–orbit coupling, a narrow gap in r²SCAN+rVV10 of a compound of Sb, Te, Hg or Tl can be too wide as well as too narrow.", "With spin–orbit coupling a gap in r²SCAN+rVV10 is usually too narrow, so it needn't be nearer the real one than the gap without."], "structure": {"cell": {"a": 4.336, "c": 24.289}, "sites": [["Tl", "3a", 0, 0, 0], ["Lu", "3b", 0, 0, 0.5], ["Te", "6c", 0, 0, 0.2369]], "relaxed_in": "r²SCAN+rVV10", "starting_structure": "a calculated one from the Materials Project"}, "values": {"trapping_energy_eV": 0.0}, "ground_state": {"method": "r²SCAN+rVV10", "program": "our DFT code", "energy_above_hull_meV_per_atom": 0, "magnetic_order": "none"}, "notes_on_the_results": {"notes": ["The supercell has 48 atoms, and its images lie 12.1 Å apart. In that cell, at one mean-value k-point, away from Γ, VASP relaxed one starting distortion with PBEsol, in which it never bound the electron, and then that one with r²SCAN+rVV10. In r²SCAN+rVV10, at that k-point, the undistorted cell's lowest empty orbital is 84% on Lu and 12% on Te, counting only what lies within spheres about the atoms, which would miss much of it if it is s-like.", "No self-trapped electron was found. From the likeliest starting structure it spread too far to count as localised in both functionals, even when the forces that it exerts on the atoms were artificially increased. So the trapping energy is given as 0. A large polaron, wider than the cell, isn't ruled out."]}, "run_times": {"this_property": ["Our DFT code, r²SCAN single point, 2 runs (4 atoms): 6 s (81 k-points) and 7 s (338 k-points) on 4 vCPUs.", "Our DFT code, r²SCAN single point with band energies, 2 runs (4 atoms, 196 k-points): 7 s (bands at 14 k-points) and 10 s (bands at 99 k-points) on 4 vCPUs.", "Our DFT code, r²SCAN DFPT Γ-point phonons, permittivity and Born charges with their ground state (4 atoms, 108 k-points, 256-point k-mesh for the density and further k-points of its own for the field's response): 3.2 min on 4 vCPUs (Intel Xeon)."]}}